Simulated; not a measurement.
{"formula": "CsCrTeO6", "space_group": "P312", "property": "magnetic ground state among collinear orders", "method": {"name": "r²SCAN", "program": "dft", "known_error": "On insulators without a U in our tests, it told rightly whether a magnet has a net moment or is an antiferromagnet in 124 of 135, missed measured ordered moments by 0.4 μB on average, and gave an order to 9 of 22 that really have none. Its competing phases and elements may have used any of our builds. Put on one zero, their energies agreed within 0.13 meV per atom in nine of ten, but about one magnetic run in fifty ended in another state."}, "notes": ["The moments are spins alone, and a site's is that within a sphere whose radius is about 0.4 of its atom's shortest bond.", "The values with spin–orbit coupling rest on a further run, with no atom moved and the spins started along c. All the others leave it out.", "The nearest spins form triangles, whose three spins can't all be opposed. So a non-collinear order, which this search leaves out, may be lower."], "caution": "Some of these results are doubtful; see the notes after them.", "values": {"magnetic_order": "antiferromagnetic", "kind_of_order_is_decided_in_this_method": true, "net_moment_μB_per_formula_unit": 0.0, "site_moments_μB": {"Cr": [0.95, -0.95], "O": [0.03, -0.03]}, "with_spin_orbit": {"sizes_of_spin_moments_μB": {"Cr": 0.94}}, "without_it_on_the_same_k_points": {"sizes_of_spin_moments_μB": {"Cr": 0.95}}, "list_of_orders": [{"order": "the ground state's order (spins opposed in 2/3 of the Cr–Cr pairs at 5.12 Å and all at 6.72 Å)", "energy_meV_per_magnetic_atom": -3.7}, {"order": "spins opposed in 2/3 of the Cr–Cr pairs at 5.12 Å and none at 6.72 Å", "energy_meV_per_magnetic_atom": -3.7}, {"order": "parallel spins", "energy_meV_per_magnetic_atom": 0}, {"order": "spins opposed in none of the Cr–Cr pairs at 5.12 Å and all at 6.72 Å", "energy_meV_per_magnetic_atom": 0.0}]}, "structure": {"cell": {"a": 5.116, "c": 6.72}, "sites": [["Cs", "1a", 0, 0, 0], ["Cr", "1d", "1/3", "2/3", 0.5], ["Te", "1f", "2/3", "1/3", 0.5], ["O", "6l", 0.0101, 0.4114, 0.6629]], "relaxed_in": "r²SCAN", "starting_structure": "a calculated one from the Alexandria database"}, "ground_state": {"method": "r²SCAN", "program": "dft", "energy_above_hull_meV_per_atom": 103}, "notes_on_the_results": {"notes": ["By their coarse meshes of k-points, the list's energies can be several meV off.", "Spins are opposed in 2/3 of the Cr–Cr pairs at 5.12 Å and in all at 6.72 Å. The spins form alternating (101) layers, 3.7 Å apart.", "This is the lowest state found from five collinear starts. The list's distances and energies, per Cr, are from rougher runs with fewer k-points, on the structure relaxed from parallel spins. With the full k-points, and relaxed only where that promised a gain, this state lies 3.7 meV per Cr below parallel spins. Relaxing this order promised next to no gain, so its structure is the one to which the parallel start relaxed. The list leaves out the state without moments, which lies at +506.", "Without a U, the gap in r²SCAN of a compound with moments on an open d shell can be several times too narrow."]}}